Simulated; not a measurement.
{"formula": "Mn2CrV3(PO4)6", "space_group": "P1", "property": "Bader charges", "method": {"name": "r²SCAN+U (U = 1.7 eV on Mn, 1 eV on Cr and 1 eV on V), with Bader's analysis of the density", "program": "our DFT code", "known_error": "In our tests on over 100 crystals, our DFT code's and VASP's mean charges of an element differed by 0.01 e in the median, and by about 0.3 e at most, in perchlorates, where our DFT code's match a calculation with all the electrons."}, "notes": ["Sites are numbered by element in the order of the structure's list, and are given only where an element's atoms differ by 0.05 e or more.", "A Bader charge is not an oxidation state: in a salt it's usually smaller, and in an alloy it also counts how the atoms share the space.", "Our own script averages the atoms' charges, and gives any maximum of the density on a bond between two like atoms of a non-metal or metalloid to those atoms.", "The remaining notes are on the crystal's structure and ground state.", "In our tests on oxides, the gap in r²SCAN with a U missed measured ones by 0.5 eV on average, and was about as often too wide as too narrow.", "r²SCAN+U can choose the wrong magnetic order, or give one to a crystal that really has none.", "With a U, an order of the d orbitals can distort a crystal far more than it really does."], "caution": "The crystal's structure or ground state is in some doubt; see the notes after the results.", "structure": {"cell": {"a": 8.487, "b": 8.498, "c": 8.516, "alpha": 60.11, "beta": 60.24, "gamma": 60.23}, "sites": [["Mn", "1a", 0, 0, 0], ["Mn", "1a", 0.4989, 0.4992, 0.5004], ["Cr", "1a", 0.641, 0.6407, 0.6413], ["V", "1a", 0.1453, 0.1445, 0.1445], ["V", "1a", 0.3571, 0.3596, 0.3595], ["V", "1a", 0.8558, 0.8549, 0.8554], ["P", "1a", 0.0379, 0.4592, 0.753], ["P", "1a", 0.2506, 0.9588, 0.5419], ["P", "1a", 0.4589, 0.7514, 0.0373], ["P", "1a", 0.5422, 0.2494, 0.9585], ["P", "1a", 0.7517, 0.0374, 0.4592], ["P", "1a", 0.9583, 0.5414, 0.251], ["O", "1a", 0.0019, 0.3798, 0.1865], ["O", "1a", 0.0621, 0.2627, 0.9184], ["O", "1a", 0.0847, 0.935, 0.737], ["O", "1a", 0.117, 0.5091, 0.308], ["O", "1a", 0.1863, 0.002, 0.38], ["O", "1a", 0.2318, 0.4509, 0.5906], ["O", "1a", 0.2623, 0.916, 0.0635], ["O", "1a", 0.304, 0.1188, 0.5118], ["O", "1a", 0.3799, 0.185, 0.0003], ["O", "1a", 0.4145, 0.765, 0.552], ["O", "1a", 0.4493, 0.5867, 0.2315], ["O", "1a", 0.4895, 0.699, 0.8774], ["O", "1a", 0.5104, 0.3007, 0.119], ["O", "1a", 0.5519, 0.4138, 0.7648], ["O", "1a", 0.5875, 0.2313, 0.4501], ["O", "1a", 0.6187, 0.8175, 0.9965], ["O", "1a", 0.6991, 0.8774, 0.4889], ["O", "1a", 0.7381, 0.0837, 0.9332], ["O", "1a", 0.7645, 0.5513, 0.4147], ["O", "1a", 0.8179, 0.9943, 0.6195], ["O", "1a", 0.8778, 0.4902, 0.6997], ["O", "1a", 0.9172, 0.0631, 0.2635], ["O", "1a", 0.9366, 0.7368, 0.085], ["O", "1a", 0.9945, 0.619, 0.8204]], "relaxed_in": "r²SCAN+U (U = 1.7 eV on Mn, 1 eV on Cr and 1 eV on V)", "starting_structure": "a calculated one from the Materials Project"}, "values": {"mean_charges_e": {"Mn": 1.63, "Cr": 2.02, "V": 2.24, "P": 3.9, "O": -1.48}, "charges_of_unlike_sites_e": {"V1": 2.32, "V2": 2.09, "V3": 2.32, "O1": -1.42, "O2": -1.48, "O3": -1.48, "O4": -1.5, "O5": -1.42, "O6": -1.52, "O7": -1.48, "O8": -1.5, "O9": -1.41, "O10": -1.5, "O11": -1.51, "O12": -1.5, "O13": -1.52, "O14": -1.5, "O15": -1.51, "O16": -1.42, "O17": -1.5, "O18": -1.48, "O19": -1.5, "O20": -1.42, "O21": -1.5, "O22": -1.48, "O23": -1.48, "O24": -1.41}, "mean_basin_volumes_Å3": {"Mn": 11.5, "Cr": 7.6, "V": 7.1, "P": 2.8, "O": 15.1}}, "ground_state": {"method": "r²SCAN+U", "program": "our DFT code", "energy_above_hull_meV_per_atom": 1, "magnetic_order": "antiferromagnetic"}, "notes_on_the_results": {"notes": ["The remaining notes are on the crystal's structure and ground state.", "The crystal's structure is within 0.1 Å of space group R3.", "The crystal's relaxation began in space group R3 with 36 atoms in the primitive cell, and didn't keep that symmetry."]}, "run_times": {"this_property": ["Our DFT code, r²SCAN+U single point with Bader charges (72 atoms, 45 k-points, spin-polarised): 27 min on 16 vCPUs (Intel Xeon)."]}}